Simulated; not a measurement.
{"formula": "BaAgFeF7", "space_group": "Cc", "property": "band gap", "method": {"name": "HSE06, without phonons or spin–orbit coupling", "program": "dft", "known_error": "In our tests on 44 magnetic insulators of 3d metals, HSE06 missed the measured gap, mostly an edge of absorption, by 0.7 eV on average, and was usually too wide."}, "notes": ["Whether the gap is direct is judged in the zone of the magnetic cell, which is twice as large as the crystal's primitive cell and folds its bands.", "Excitations within a partly filled d shell can absorb light far below this gap.", "The remaining notes are on the crystal's structure and ground state.", "r²SCAN+U can choose the wrong magnetic order, or give one to a crystal that really has none."], "caution": "The crystal's structure or ground state is in some doubt; see the notes after the results.", "values": {"band_gap_eV": 3.13, "gap_type": "direct", "least_direct_gap_eV": 3.13, "sizes_of_the_largest_moments_within_atomic_spheres_μB": {"Fe": 4.07, "Ag": 0.61, "F": 0.12}}, "structure": {"cell": {"a": 10.992, "b": 10.439, "c": 5.731, "beta": 118.89}, "sites": [["Ag", "4a", 0, 0.088, 0], ["Ba", "4a", 0.1843, 0.3223, 0.6412], ["Fe", "4a", 0.3755, 0.1122, 0.2652], ["F", "4a", 0.0559, 0.4578, 0.9044], ["F", "4a", 0.0804, 0.0882, 0.4799], ["F", "4a", 0.188, 0.188, 0.0879], ["F", "4a", 0.316, 0.0087, 0.9438], ["F", "4a", 0.3187, 0.4859, 0.4728], ["F", "4a", 0.4248, 0.2284, 0.5658], ["F", "4a", 0.4237, 0.2432, 0.0918]], "relaxed_in": "r²SCAN+U (U = 2.5 eV on Fe)", "starting_structure": "a calculated one from the Open Quantum Materials Database"}, "ground_state": {"method": "r²SCAN+U", "program": "dft", "energy_above_hull_meV_per_atom": 24, "band_gap_eV": 1.38, "magnetic_order": "antiferromagnetic"}, "notes_on_the_results": {"notes": ["The remaining notes are on the crystal's structure and ground state.", "The crystal's relaxation moved far from the starting structure."]}, "run_times": {"this_property": ["HSE06 single point with band energies (40 atoms, 12 k-points, bands at 6 k-points, spin-polarised): 2.1 min on 32 vCPUs (AMD EPYC)."]}}